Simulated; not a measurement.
{"formula": "LaTiVO6", "space_group": "P3", "property": "band gap under pressure", "method": {"name": "r²SCAN, from cells of slightly less and more volume with the shape and atoms relaxed, at 0 K", "program": "dft", "known_error": "In our tests of r²SCAN on nine mostly stiff crystals without moments, the gap's dE/d ln V was on average 1.0 eV from the measured one and its dE/dP 7 meV per GPa, though a soft crystal's error per GPa can be many times that."}, "notes": ["The remaining notes are on the crystal's structure and ground state.", "In our tests on thirteen oxides of pentavalent V, the gap in r²SCAN was from 13% narrower than the measured one to 30% wider, and more often wider."], "structure": {"cell": {"a": 5.074, "c": 5.185}, "sites": [["La", "1a", 0, 0, 0], ["Ti", "1b", "1/3", "2/3", 0.4402], ["V", "1c", "2/3", "1/3", 0.5307], ["O", "3d", 0.3833, 0.0112, 0.6907], ["O", "3d", 0.3832, 0.3724, 0.2756]], "relaxed_in": "r²SCAN", "starting_structure": "a calculated one from the Alexandria database"}, "values": {"gap_slope_with_pressure_meV_per_GPa": -10.5, "gap_slope_with_log_volume_eV": 1.35, "least_direct_gap_slope_with_log_volume_eV": 1.46, "hydrostatic_bulk_modulus_GPa": 129}, "ground_state": {"method": "r²SCAN", "program": "dft", "energy_above_hull_meV_per_atom": 94, "band_gap_eV": 2.95, "magnetic_order": "none"}, "notes_on_the_results": {"notes": ["With 2% less and more volume (steps of 0.02 in ln V), and the shape and atoms relaxed, the pressure changes by +2.69 and −2.45 GPa, which is a bulk modulus of 129 GPa. Each 1% of volume changes a by 0.24% and c by 0.52%.", "The r²SCAN gap changes by −24 meV when squeezed and by +30 meV when stretched, so dE/d ln V is 1.35 eV and dE/dP is −10.5 meV per GPa.", "The least direct gap changes by −27 meV when squeezed and by +32 meV when stretched, so its dE/d ln V is 1.46 eV and its dE/dP is −11.4 meV per GPa."]}, "run_times": {"this_property": ["r²SCAN relaxation in a fixed cell, 5 runs (9 atoms, 375 k-points): from 8 s (1 step) to 19 s (7 steps) on 16 vCPUs (AMD EPYC), summing to 70 s.", "r²SCAN single point with band energies, 3 runs (9 atoms, 96 k-points, bands at 49 k-points): 13 s each on 4 vCPUs (AMD EPYC), summing to 39 s.", "Together these used 21 vCPU-minutes."]}}